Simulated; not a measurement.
{"material": "amorphous Cu₅₅B₁₆Zr₁₆Co₁₃", "nominal_atomic_percent": {"B": 16.0, "Co": 13.0, "Cu": 55.0, "Zr": 16.0}, "how_its_cells_were_made": "The learned potential PET-OMat-S 1.0 cooled 6 melts of about 100 atoms (starting temperature 2900 to 3900 K) at 81 to 110 K/ps, with its pressure corrected to DFT's, to 45% of their starting temperature, and then to 300 K in a few ps. VASP, in r²SCAN at one k-point, with collinear spin from a ferromagnetic start, then relaxed each glass's atoms and volume at 0 K. So fast a quench leaves more disorder than a real glass has, and the composition may really crystallise or unmix.", "cell": "Number 4 of 6. One cell's values scatter about the glass's.", "atoms_in_the_cell": {"B": 16, "Co": 13, "Cu": 55, "Zr": 16}, "structure": {"method": "A learned potential's quench, relaxed in r²SCAN by VASP.", "cubic_cell_side_angstrom": 10.734, "positions_angstrom": {"B": [[6.33, 8.59, 10.16], [6.49, 8.68, 8.39], [1.97, 0.83, 0.73], [2.7, 4.19, 6.01], [8.15, 3.43, 4.48], [6.81, 2.46, 5.17], [9.05, 4.89, 5.14], [8.42, 0.92, 0.38], [6.15, 1.27, 4.05], [9.37, 7.56, 8.25], [5.32, 1.21, 0.32], [1.54, 8.83, 7.18], [6.89, 1.34, 10.38], [4.65, 3.9, 3.3], [2.46, 10.04, 1.46], [2.52, 5.96, 5.87]], "Co": [[2.94, 7.45, 6.98], [10.49, 9.1, 7.86], [6.46, 10.26, 0.61], [3.34, 4.97, 4.27], [2.08, 1.27, 9.42], [5.24, 2.01, 9.13], [8.54, 5.94, 7.15], [2.95, 9.41, 5.88], [1.01, 4.86, 5.23], [10.39, 1.15, 0.31], [5.37, 5.64, 2.7], [6.37, 3.18, 3.34], [10.02, 7.88, 10.12]], "Cu": [[6.29, 5.1, 8.68], [8.9, 10.22, 1.8], [1.45, 7.44, 8.87], [8.96, 9.72, 4.8], [1.3, 2.66, 1.37], [3.51, 2.42, 0.14], [8.09, 5.25, 10.63], [9.99, 8.03, 3.4], [8.45, 2.89, 10.65], [6.7, 8.64, 5.05], [2.79, 9.33, 3.37], [0.62, 9.46, 5.19], [6.26, 7.0, 6.95], [6.15, 6.5, 0.45], [1.93, 2.83, 3.76], [10.24, 4.17, 6.85], [5.57, 10.38, 9.03], [1.37, 6.24, 0.36], [8.59, 2.49, 6.35], [4.35, 5.21, 6.88], [3.05, 2.91, 7.83], [7.63, 7.12, 9.2], [1.75, 7.37, 4.36], [1.34, 2.6, 6.19], [3.94, 0.66, 7.31], [7.02, 1.47, 1.88], [1.32, 0.27, 7.21], [3.8, 10.53, 10.67], [3.03, 9.51, 8.53], [2.33, 0.68, 4.83], [10.55, 1.04, 5.25], [10.19, 3.23, 4.3], [7.02, 7.47, 2.98], [4.13, 4.35, 9.3], [1.06, 8.27, 1.85], [5.0, 9.07, 6.95], [3.07, 6.76, 2.41], [6.11, 3.09, 7.19], [4.79, 10.31, 4.58], [2.79, 8.17, 0.15], [1.81, 4.02, 10.07], [1.89, 5.16, 7.8], [3.15, 4.12, 1.94], [9.33, 0.24, 7.1], [8.16, 8.6, 6.93], [8.35, 1.26, 4.08], [9.37, 2.36, 2.18], [6.82, 10.12, 3.18], [7.7, 1.62, 8.53], [8.3, 3.91, 8.4], [10.33, 4.16, 0.71], [3.82, 5.82, 0.41], [7.95, 8.14, 0.85], [8.39, 6.9, 4.87], [9.81, 6.65, 1.33]], "Zr": [[4.44, 7.32, 4.77], [0.78, 5.29, 2.89], [10.28, 5.53, 9.21], [0.61, 0.31, 2.72], [4.07, 1.15, 2.44], [5.83, 3.68, 0.66], [10.59, 2.17, 8.72], [8.15, 4.98, 2.57], [8.4, 9.86, 9.44], [6.5, 4.97, 5.22], [10.73, 6.95, 6.27], [4.31, 2.49, 5.31], [6.69, 0.32, 6.4], [4.95, 8.63, 1.65], [4.52, 7.24, 9.02], [0.83, 9.89, 10.12]]}}, "density": {"method": "The volume that VASP's r²SCAN gave after the learned potential's quench.", "known_error": "Against 31 measured amorphous metals it was 3% high on average, and its root-mean-square error in a change was 9%.", "g_per_cm3": 7.91}}